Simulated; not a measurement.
{"formula": "Pd3VTe4", "space_group": "R3m", "property": "Bader charges", "method": {"name": "r²SCAN+rVV10, with Bader's analysis of the density", "program": "our DFT code", "known_error": "In our tests on over 100 crystals, our DFT code's and VASP's mean charges of an element differed by 0.01 e in the median, and by about 0.3 e at most, in perchlorates, where our DFT code's match a calculation with all the electrons."}, "notes": ["Sites are numbered by element in the order of the structure's list, and are given only where an element's atoms differ by 0.05 e or more.", "A Bader charge is not an oxidation state: in a salt it's usually smaller, and in an alloy it also counts how the atoms share the space.", "Our own script averages the atoms' charges, and gives any maximum of the density on a bond between two like atoms of a non-metal or metalloid to those atoms.", "Electrons between the atoms, as in an electride, count as an atom's unless the density has a maximum there.", "The values leave out spin–orbit coupling."], "structure": {"cell": {"a": 7.933, "c": 11.665}, "sites": [["Pd", "9b", 0.1528, 0.8472, 0], ["V", "3a", 0, 0, 0.186], ["Te", "3a", 0, 0, 0.4065], ["Te", "9b", 0.1573, 0.8427, 0.7762]], "relaxed_in": "r²SCAN+rVV10", "starting_structure": "a calculated one from the Alexandria database"}, "values": {"mean_charges_e": {"Pd": -0.26, "V": 1.15, "Te": -0.09}, "charges_of_unlike_sites_e": {"Te1": 0.01, "Te2": -0.12}, "mean_basin_volumes_Å3": {"Pd": 22.3, "V": 11.6, "Te": 33.4}}, "ground_state": {"method": "r²SCAN+rVV10", "program": "our DFT code", "energy_above_hull_meV_per_atom": 138, "magnetic_order": "none"}, "run_times": {"this_property": ["Our DFT code, r²SCAN+rVV10 single point with Bader charges (8 atoms, 500 k-points): 40 s on 4 vCPUs (AMD EPYC)."]}}